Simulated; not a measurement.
{"formula": "RbK2LaF6", "space_group": "R3", "property": "refractive index and optical absorption", "method": {"name": "r²SCAN by independent particles, moved to HSE06's gap, without excitons, local fields, phonons or spin–orbit coupling", "program": "dft", "known_error": "In our tests on 54 crystals with direct gaps over 1.2 eV, it missed the refractive index measured below the gap by 3% on average, while Abbe numbers were about a quarter too high, and absorption near the edge was often only half the measured."}, "notes": ["r²SCAN misplaces the f levels of La, so the transitions from or to them are unreliable.", "The onsets rest on HSE06's gap, which is too narrow in such halides, and leave out excitons, which lower a real edge and so take back part of that error. In our tests on five, that gap lay from 1.5 eV under the measured edge of absorption to 0.3 above it.", "The remaining notes are on the crystal's structure and ground state.", "The gap of a halide in r²SCAN is typically 25 to 35% too narrow, by our tests."], "caution": "Some of these results are doubtful; see the notes after them.", "structure": {"cell": {"a": 6.635, "c": 16.968}, "sites": [["Rb", "3a", 0, 0, 0], ["K", "3a", 0, 0, 0.217], ["K", "3a", 0, 0, 0.7238], ["La", "3a", 0, 0, 0.5088], ["F", "9b", 0.0383, 0.7045, 0.1147], ["F", "9b", 0.0747, 0.4005, 0.2674]], "relaxed_in": "r²SCAN", "starting_structure": "a calculated one from the Alexandria database"}, "values": {"refractive_index_at_long_wavelengths": 1.4, "electronic_permittivity": 1.97, "refractive_index_at_589_nm": 1.41, "birefringence_at_long_wavelengths": 0.002, "birefringence_at_589_nm": 0.003, "abbe_number": 86, "onset_of_direct_absorption_at_1_per_μm_eV": 8.34, "onset_above_band_gap_eV": 0.2, "onset_of_direct_absorption_at_10_per_μm_eV": 9.08, "direct_absorption_at_589_nm_per_μm": 0, "efficiency_of_an_ideal_solar_cell_0.5_μm_thick_by_direct_absorption_percent": 0.0}, "ground_state": {"method": "r²SCAN", "program": "dft", "energy_above_hull_meV_per_atom": 63, "magnetic_order": "none"}, "notes_on_the_results": {"notes": ["Every transition is moved up by 1.28 eV, which makes the least direct gap 8.19 eV, as in HSE06. The band gap in HSE06 is 8.14 eV, and without phonons nothing is absorbed between the two.", "The transition across r²SCAN's least direct gap, at Γ, is weak: its Kane energy 2|p|²/m is 0.61 eV, as a mean over polarisations (0.91 across c and 0.00 along c). That is summed over the 2 transitions within about 0.03 eV of the lowest. The first transition at that point whose mean Kane energy is 1 eV or more lies 0.30 eV higher.", "The polarisations' onsets lie close together: their spread, from where one reaches 1 per μm to where all do, is 0.08 eV.", "Up to 15 eV, the mean ε₂, smoothed by 0.1 eV, has peaks of 2.2 at 10.6 eV and 1.7 at 13.1 eV.", "Spin–orbit coupling, which is left out, narrows the band gap by 0.06 eV, and may move the onsets by as much."]}, "run_times": {"this_property": ["HSE06 single point with band energies (10 atoms, 3×3×3 k-mesh, bands at 3 k-points): 9 s on 16 vCPUs (AMD EPYC).", "r²SCAN single point with independent-particle optics (10 atoms, 98 k-points, 100 bands, k·p interpolation between the k-points): 72 s on 4 vCPUs (Intel Xeon).", "r²SCAN single point with independent-particle optics (10 atoms, 98 k-points, 1 k-point for the optics, 42 empty bands): 36 s on 4 vCPUs (Intel Xeon).", "Together these used 9.6 vCPU-minutes."]}}